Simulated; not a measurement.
{"formula": "Li2Al2Te3Se", "space_group": "C2", "property": "spin–orbit splittings at the band edges", "method": {"name": "r²SCAN with spin–orbit coupling", "program": "dft", "known_error": "In our tests on 11 semiconductors with no atom heavier than tellurium, r²SCAN's split-off energies were typically 5% under the measured ones (in Carrier and Wei, arXiv:cond-mat/0403409), while its gaps are usually too narrow, and its spin splittings have had only one test against measurement (Sakano et al., arXiv:1205.3005)."}, "notes": ["The bands, and so the gap, were made self-consistent with spin–orbit coupling, with no atom moved.", "Coordinates of k are in the reciprocal axes of the conventional cell.", "The remaining notes are on the crystal's structure and ground state.", "The gap in r²SCAN+rVV10 is typically 20 to 30% too narrow, by our tests.", "With spin–orbit coupling a gap in r²SCAN+rVV10 is usually too narrow, so it needn't be nearer the real one than the gap without."], "structure": {"cell": {"a": 12.931, "b": 6.276, "c": 6.175, "beta": 117.28}, "sites": [["Li", "4c", 0.1144, 0, 0.8474], ["Al", "4c", 0.1215, 0.5286, 0.3821], ["Te", "2a", 0, 0.291, 0], ["Te", "4c", 0.2498, 0.2726, 0.7392], ["Se", "2b", 0, 0.7406, 0.5]], "relaxed_in": "r²SCAN+rVV10", "starting_structure": "a calculated one from the Open Quantum Materials Database"}, "values": {"r²SCAN_gap_without_the_coupling_eV": 2.78, "r²SCAN_gap_with_the_coupling_eV": 2.6, "valence_top_at": "near k = (0, 0.02, 0)", "conduction_bottom_at": "Γ", "valence_split_off_energy_eV": 0.74, "valence_spin_splitting_meV": 7, "valence_spin_splitting_coefficient_α_eV_Å": 0.17, "conduction_spin_splitting_meV": 0, "conduction_spin_splitting_coefficient_α_eV_Å": "under 0.05"}, "ground_state": {"method": "r²SCAN+rVV10", "program": "dft", "energy_above_hull_meV_per_atom": 8, "magnetic_order": "none"}, "notes_on_the_results": {"notes": ["Without the coupling, the valence edge at Γ has three levels within 235 meV. With it, the second pair of levels there lies 154 meV lower than the first, and the third 837 meV lower. That fits one threefold level which the crystal field has split, with a split-off energy of 740 meV, though the levels' orbitals weren't examined.", "Without the coupling, the conduction edge isn't a threefold level that lies clear of the other bands, so it gets no split-off energy.", "Spins at the valence edge: the band's two branches lie 7.2 meV apart. The edge lies 0.021 Å⁻¹ from Γ, where time reversal makes them meet, and 1.2 meV higher than the band there. Near Γ they part by 2αk, with a linear coefficient α of 0.17 eV Å along [0 1 0], 0.12 roughly along [1 0 3], and next to nothing at right angles to both. The spins turn the opposite way to k as k goes round the point, in Dresselhaus's pattern. Their component along any one axis makes up at most 74% of their squared length, with each direction of k weighted by its splitting squared. But the spin–orbit field that splits the branches keeps less to one axis than the spins do, since they follow it more fully along some axes than along others. The field's share, which is the largest α² over the sum of α² along α's three principal axes, is 64%, and counts as the overall share. Rashba's pattern makes up 12% of the spins' squared length, with the same weights.", "Spins at the conduction edge: the band's two branches lie within 1 meV of each other. Near Γ they have no splitting that is linear in k, or one with a coefficient under 0.05 eV Å. The fit gives about 0.038, which is too small to be resolved here."]}, "run_times": {"this_property": ["r²SCAN single point, 2 runs (8 atoms): 12 s (48 k-points) and 24 s (180 k-points) on 4 vCPUs (Intel Xeon).", "r²SCAN single point with band energies, 2 runs (8 atoms, 48 k-points): 20 s (bands at 5 k-points) and 33 s (bands at 106 k-points) on 4 vCPUs (Intel Xeon).", "r²SCAN+SOC single point with band energies (8 atoms, 48 k-points, with a search for the band edges over many further k-points): 41 s on 16 vCPUs (Intel Xeon).", "Together these used 17 vCPU-minutes."]}}